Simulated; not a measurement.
{"step": "CH3OH* + O* → CH3O* + OH*", "covered_by": "O*, 10 in the cell, or 9.8 a nm²", "face": "Ru(0001)", "about": "Part of a network of reactions for the thermal atomic layer deposition of Ru on itself. The slab was cut from the crystal at rev-vdW-DF2's lattice (a = 2.711, c = 4.276 Å), and is 6.4 Å thick, with its lowest 50% of atoms held. In rev-vdW-DF2's tests of this slab with Cl, CO and an adatom, a finer k-mesh than the energies' moved an energy of adsorption by up to 0.01 eV (0.5%), a wider cell (where the site was the same) by 0.01 eV (0.6%), and more held layers by 0.07 eV (3.3%), where the percentages are of those energies' mean size.", "method": "Plane-wave PAW DFT in our DFT code. rev-vdW-DF2 made the structures and vibrations, from starts that learned potentials proposed, and r²SCAN+rVV10, optB88-vdW and RPBE are single points on those structures. optB88-vdW is close kin to rev-vdW-DF2, so their agreement shows little. RPBE has no dispersion, so it binds large fragments too weakly, to the slab and to each other. A star marks what is adsorbed. Energies are electronic, with no zero-point energy unless they say so. PET-MAD ran with D3 dispersion. The slab is Ru64, with its lowest 32 atoms held, in a cell of 1.02 nm² by 22.5 Å, with a dipole correction. Its k-mesh is 2×2 shifted for structures and 3×3 shifted for energies, which are extrapolated from a Gaussian smearing of 0.2 eV. Each energy had a search for lower electronic states. rev-vdW-DF2's also tested for a magnet, and the other methods have spin only where it found one. In a bond or a structure the slab's atoms are marked (s) and the layer's (l), and z is from the slab's highest atom under the layer alone. Atoms count as bonded within 1.22 times the sum of their covalent radii plus 0.1 Å, and hollows of different stacking aren't told apart. Wavenumbers are with the slab held still, so by the reduced mass the stretch of a bond to one of its atoms is too low, by up to about half where that atom is much the lighter. The layer is held still too, so the stretch of a heavy atom's bond to one of its light atoms can be several times too low. The layer's copies are spectators, and whatever the equation names is added to them. Every structure has that same count, which stay whole on the slab but are arranged anew, and its energy is taken against the layer alone, as its own search arranged it, which needn't be the lowest way. What is added can squeeze the spectators into the rest of a small cell, which can cost more than on a wide face at this coverage. Only a metal atom that is added, bare or in a complex, may bond to spectators, and not if one of its ligands is their like. Any other bond to one counts as another species, and so as another step. Whether such a layer would form, or last at a process's temperature, isn't tested here. Each reactant and product is at its lowest found, in a cell of its own with the whole layer.", "the_layer_alone_in_rev-vdW-DF2": {"copies_by_their_bonds": {"O to 3 Ru": 10}}, "search": "The learned potential PET-MAD began 18 scans and 40 guesses with the bonds half made, tried tops in 64 further arrangements of the spectators, and refined the lowest. DFT tried 3 of its lowest paths, and a lower one may exist. Moves between sites, of the spectators too, are taken to be faster than the step.", "known_errors": ["Against 15 barriers of small molecules on Ru, Rh, Ir and NiAl, derived from measurements (three are those of functionals that match molecular beams, one of them RPBE), the mean absolute error was 0.41 eV (46% of the mean size) in rev-vdW-DF2, 0.50 (55%) in r²SCAN+rVV10, 0.35 (39%) in optB88-vdW and 0.16 (18%) in RPBE. On average rev-vdW-DF2 put the 7 from the gas 0.56 eV (77%) too low, the 5 splittings on the surface 0.29 eV (31%) too low and the 3 recombinations 0.28 eV (22%) too high. In rev-vdW-DF2, 29 differences between them of over 0.2 eV (0.87 on average) were 58% off, and 86% had the right sign. So rev-vdW-DF2 missed our pass mark (0.2 eV and 25%, with differences under 50% off and 85% right in sign). RPBE met it. Trends between faces are barely tested. No measured case had a halogen, a precursor or a large ligand, or was on Mo or a silicide.", "That check is of clean faces. Among spectators only two values were checked, water's binding among O on Ru and CO's barrier to burning among O on Rh (with 0.44 of a layer, against the measured 0.5), and the mean absolute error was 0.18 eV (20% of the mean size) in rev-vdW-DF2, 0.33 (37%) in r²SCAN+rVV10, 0.18 (21%) in optB88-vdW and 0.27 (30%) in RPBE. These are too few for a pass.", "A lower arrangement may exist. A fragment that is no step's reactant has seldom had such a start.", "Of 161 random states and tops on covered faces, a search twice as long from another seed found one lower by over 0.1 eV for 29 (18%), by 1.12 eV at most, and only a higher one for 25. It found one for 1 of the 2 that had none.", "In 14 random cases with no spin in the narrower cells, VASP's r²SCAN+rVV10 gave the saddles' heights over their two ends within 0.008 eV of this program's on average (1.0% of their mean size), and 0.04 eV at worst."], "outcome": "The top is a saddle that was converged on DFT's forces, with a negative curvature along its mode. DFT relaxations from its two sides gave the structures before and after it. Those could stop at 0.05 eV/Å, so either may be a shelf and no true minimum.", "top_above_the_reactants_eV": {"covered": {"rev-vdW-DF2": 0.39, "r²SCAN+rVV10": 0.39, "optB88-vdW": 0.4, "RPBE": 0.5, "range": "0.11 eV, 26% of their mean size (0.01 eV without RPBE)"}, "clean": {"rev-vdW-DF2": 0.47, "r²SCAN+rVV10": 0.56, "optB88-vdW": 0.48, "RPBE": 0.53}}, "top_above_the_products_eV": {"covered": {"rev-vdW-DF2": 0.12, "r²SCAN+rVV10": 0.13, "optB88-vdW": 0.1, "RPBE": 0.14, "range": "0.04 eV, 33% of their mean size (0.03 eV without RPBE)"}, "clean": {"rev-vdW-DF2": 0.44, "r²SCAN+rVV10": 0.52, "optB88-vdW": 0.43, "RPBE": 0.32}}, "reaction_energy_eV": {"covered": {"rev-vdW-DF2": 0.27, "r²SCAN+rVV10": 0.26, "optB88-vdW": 0.3, "RPBE": 0.35, "range": "0.09 eV, 31% of their mean size (0.04 eV without RPBE)", "signs": "agree"}, "clean": {"rev-vdW-DF2": 0.04, "r²SCAN+rVV10": 0.04, "optB88-vdW": 0.05, "RPBE": 0.21}}, "rise_of_the_top_from_the_clean_face_eV": {"rev-vdW-DF2": 0.44, "r²SCAN+rVV10": 0.35, "optB88-vdW": 0.45, "RPBE": 0.66, "range": "0.31 eV, 65% of their mean size (0.10 eV without RPBE)", "signs": "agree"}, "rates": {"about": "By transition-state theory, at kT/h over the highest in free energy of the top and the two sides, with no tunnelling, diffusion or count of equivalent paths. Where two fragments meet, a constant is per site, and is to be multiplied by both coverages. The adsorbate's atoms vibrate harmonically on a rigid slab, with imaginary modes and those under 50 cm⁻¹ raised to that, which understates the entropy of what is loosely bound. They leave out the layer's own vibrations and the entropy of its arrangements.", "°C": [200, 300, 400], "forward": {"rev-vdW-DF2_zero_point_change_to_the_top_eV": -0.14, "rev-vdW-DF2_prefactor_over_the_top_at_300_°C_per_s": "3.7e+12", "log10_rate_constant_per_s": {"rev-vdW-DF2": [9.9, 10.4, 10.7], "r²SCAN+rVV10": [9.8, 10.3, 10.7], "optB88-vdW": [9.7, 10.2, 10.6], "RPBE": [8.7, 9.4, 9.9], "range": [1.2, 1.0, 0.8], "range_without_RPBE": [0.2, 0.2, 0.1]}}, "backward": {"rev-vdW-DF2_zero_point_change_to_the_top_eV": -0.08, "rev-vdW-DF2_prefactor_over_the_top_at_300_°C_per_s": "1.9e+12", "log10_rate_constant_per_s": {"rev-vdW-DF2": [11.9, 11.9, 12.0], "r²SCAN+rVV10": [11.8, 11.8, 11.9], "optB88-vdW": [12.0, 12.1, 12.1], "RPBE": [11.6, 11.7, 11.8], "range": [0.4, 0.4, 0.3], "range_without_RPBE": [0.2, 0.3, 0.2]}}}, "in_rev-vdW-DF2": {"apart": {"CH3OH*": "O to 1 Ru", "O*": "O to 3 Ru", "CH3O*": "O to 3 Ru", "OH*": "O to 3 Ru"}, "along_the_path": {"before": {"eV_against_the_top_on_the_structures_mesh": -0.47, "parting_O5–H6_Å": 0.98, "forming_H6–O7_Å": 2.02, "bonded": "O to 1 Ru; O to 3 Ru"}, "top": {"eV_against_the_top_on_the_structures_mesh": 0.0, "parting_O5–H6_Å": 1.31, "forming_H6–O7_Å": 1.14, "bonded": "O to 1 Ru; O to 2 Ru"}, "after": {"eV_against_the_top_on_the_structures_mesh": -0.02, "parting_O5–H6_Å": 1.57, "forming_H6–O7_Å": 1.03, "bonded": "O to 1 Ru; O to 2 Ru"}}, "at_the_top": {"bonds_to_the_slab_Å": {"O5–Ru(s)": [2.03], "O7–Ru(s)": [2.05, 2.05]}, "own_bonds_Å": {"C1–H2": 1.1, "C1–H3": 1.1, "C1–H4": 1.1, "C1–O5": 1.43, "H6–O7": 1.14}, "bader_charge_e": -0.75, "bader_charges_e": {"C1": 0.46, "H2": 0.06, "H3": 0.03, "H4": 0.04, "O5": -1.01, "H6": 0.6, "O7": -0.93}, "work_function_eV": {"the_layer_alone": 6.38, "with_it": 5.93}, "wavenumbers_cm-1": "644i 91 126 161 202 230 347 388 547 679 1010 1116 1130 1190 1414 1427 1433 1527 2919 2992 3023", "to_the_nearest_spectators_Å": ["H2–O(l) 2.38", "O7–O(l) 2.85", "O7–O(l) 2.88"], "structure_Å": "C1 0.00 0.00 2.95; H2 1.06 -0.30 2.91; H3 -0.64 -0.89 2.87; H4 -0.20 0.52 3.90; O5 -0.28 0.93 1.89; H6 -1.43 1.55 1.93; O7 -2.35 2.08 1.50; Ru(s) -0.04 0.70 -0.11; Ru(s) -2.73 0.85 -0.10; Ru(s) -1.46 3.04 -0.07; O(l) 2.60 -0.72 1.15; O(l) -2.66 -0.72 1.11; O(l) -0.03 3.73 1.11"}}, "run_times": ["a search for a fragment's layers with the learned potential PET-MAD (82 atoms): 707 s on 16 vCPUs (AMD EPYC).", "anneals by molecular dynamics, and relaxations with a learned potential, and not DFT (74 atoms): 107 s on one shared H100.", "relaxations with a learned potential, and not DFT (74 atoms): 1 s on one shared H100.", "rev-vdW-DF2 relaxation of a slab in our DFT code, 4 runs (74 atoms): 36 to 42 s each on 16 vCPUs (AMD EPYC).", "rev-vdW-DF2 single point on a slab in our DFT code, with a search for lower electronic states, 3 runs (74 to 81 atoms): 18 to 276 s each on 16 vCPUs (AMD EPYC).", "a search for a fragment's poses with the learned potential PET-MAD (70 atoms): 134 s on 16 vCPUs (AMD EPYC).", "a search for a step's saddles with the learned potential PET-MAD, 2 runs (71 to 81 atoms): 963 to 1,162 s each on 16 vCPUs (AMD EPYC, Intel Xeon).", "a search for a fragment's poses among spectators with the learned potential PET-MAD (80 atoms): 564 s on 16 vCPUs (AMD EPYC).", "rev-vdW-DF2 search for a saddle and its ends in our DFT code, with the learned potential PET-MAD choosing the steps (81 atoms): 815 s on 16 vCPUs (AMD EPYC).", "r²SCAN+rVV10 single point on a slab in our DFT code, with a search for lower electronic states, 2 runs (74 to 81 atoms): 125 to 187 s each on 16 vCPUs (AMD EPYC).", "optB88-vdW single point on a slab in our DFT code, with a search for lower electronic states, 2 runs (74 to 81 atoms): 40 to 77 s each on 16 vCPUs (AMD EPYC, Intel Xeon).", "RPBE single point on a slab in our DFT code, with a search for lower electronic states, 2 runs (74 to 81 atoms): 33 to 42 s each on 16 vCPUs (AMD EPYC).", "rev-vdW-DF2 force constants of an adsorbate by finite differences in our DFT code, 2 runs (81 atoms): 404 to 476 s each on 16 vCPUs (AMD EPYC, Intel Xeon)."]}